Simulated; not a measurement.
{"formula": "YCo3B2", "space_group": "P6/mmm", "property": "surface energy and work function", "of": {"face": "(1 1 -2 0)", "terminations": ["2 Co, with YCoB2 at 1.26 Å beneath it as cut", "YCoB2, with 2 Co at 1.26 Å beneath it as cut"]}, "method": {"name": "r²SCAN on a slab", "program": "dft", "known_error": "In our r²SCAN tests on four faces of Fe and Ni, work functions were 0.25 to 1.0 eV too low, and Fe's mean surface energy matched measurement; other magnets' are untested."}, "notes": ["Those differ slightly, which adds to the error of any difference between the runs, and can by itself fail a check.", "The surface stress is rough: in our test on one face of a metal, it went from 0.8 to 1.9 N/m with the mesh and the thickness.", "The moments are sizes, for each element's outermost atoms, however deep those lie. Each is within a sphere whose radius is about 0.4 of its atom's shortest bond, so a change in that bond at the face changes the value by that alone.", "The slab's two sides differ, so its energy and stress are their means, and any pair of numbers is in the order of the terminations.", "The slab is bare and stoichiometric. A learned potential (PET-OMat) chose its cut and starting positions, from which r²SCAN relaxed it, with its middle held. A reconstruction may have been missed, and no other thickness was tried.", "The remaining notes are on the crystal's structure and ground state.", "r²SCAN puts the magnetic metals Cr, Fe and Co too low in energy beside many of their compounds, so one that has been made can seem unstable, most of all where that element is among its competing phases.", "r²SCAN can give a metal moments that are too large, or that the real one lacks, and can choose the wrong order."], "caution": "Some of these results are doubtful; see the notes after them.", "values": {"mean_surface_energy_J_per_m2": 2.84, "work_function_eV": [4.21, 3.15], "mean_tensile_surface_stress_averaged_over_directions_N_per_m": -1.8, "outer_atoms_move_out_from_slab_middle_A": [{"Co": -0.01}, {"Y": -0.16, "Co": -0.16, "B": {"least": -0.59, "greatest": -0.27}}], "moment_within_spheres_of_topmost_atoms_μB": [{"Co": 1.74}, {"Co": 0.9}], "their_moment_within_spheres_in_the_crystal_μB": [{"Co": 0.62}, {"Co": 0.58}]}, "structure": {"cell": {"a": 5.032, "c": 2.942}, "sites": [["Y", "1a", 0, 0, 0], ["Co", "3g", 0.5, 0, 0.5], ["B", "2c", "1/3", "2/3", 0]], "relaxed_in": "r²SCAN", "starting_structure": "a measured one from the Crystallography Open Database", "slab": {"atoms": 72, "thickness_A": 15.1, "surface_cell": {"a": 5.88, "b": 8.72, "gamma": 90.0}}}, "ground_state": {"method": "r²SCAN", "program": "dft", "energy_above_hull_meV_per_atom": 34, "magnetic_order": "antiferromagnetic"}, "notes_on_the_results": {"notes": ["Relaxing forms new B–B bonds of 1.84 Å, and doubles the face's cell.", "The slab was started in the crystal's magnetic order, and no other was tried, but the spins of some Co atoms near a face turned over.", "The cut breaks 31.2 Y–Co (2.91 to 2.92 Å), 15.6 Co–B (2.07 Å), 15.6 Co–Co (2.52 Å) and 15.6 Y–B (2.90 to 2.91 Å) bonds per nm², for the two new faces together."]}, "run_times": {"this_property": ["The learned potential PET-OMat, first guess at the structure, which DFT may not use (12 atoms): 8 s on 4 vCPUs (AMD EPYC).", "The learned potential PET-OMat, screening and relaxations of candidate slabs, 5 runs: from 45 s (at most 96 atoms, 1 face) to 3.9 min (at most 96 atoms, 10 faces) on 16 vCPUs, summing to 7.5 min.", "r²SCAN relaxation in a fixed cell, 3 runs (48 atoms, spin-polarised, cell with vacuum): from 2.4 min (40 k-points, 5 steps) to 8.0 min (40 k-points, 8 steps) on 16 vCPUs (AMD EPYC), summing to 16 min.", "r²SCAN single point (48 atoms, 110 k-points, spin-polarised, cell with vacuum): 24 min on 16 vCPUs (AMD EPYC).", "r²SCAN single point, 6 runs (spin-polarised): from 38 s (12 atoms, 1,771 k-points) to 6.1 min (48 atoms, 77 k-points, cell with vacuum) on 16 vCPUs (AMD EPYC), summing to 17 min.", "r²SCAN relaxation in a fixed cell (72 atoms, 35 k-points, spin-polarised, cell with vacuum, 10 steps): 3.6 h on 16 vCPUs (AMD EPYC).", "Together these used 75 vCPU-hours.", "These runs were for 4 cuts of its faces together."]}}